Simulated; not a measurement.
{"formula": "La2CrNpS6", "space_group": "P2_1/c", "property": "relaxed structure and formation energy", "method": {"name": "r²SCAN", "program": "dft", "known_error": "On compounds of Pa to Cm in our tests, with or without rVV10, it missed over 50 measured formation enthalpies by 0.07 to 0.08 eV per atom and 147 volumes by 2.2% on average."}, "notes": ["A learned potential took the relaxation's first steps, and DFT finished it. No distortion of lower symmetry was looked for, except any that an order of spins or orbitals brings, so the crystal may be unstable against one.", "The values with spin–orbit coupling rest on a further run, with no atom moved and the spins started along c. All the others leave it out. With Pa to Cm we haven't tested the coupling's effect on the formation energy against measurement, and it can differ much between functionals and between programs.", "The hull is built from a list of measured and predicted phases of these elements, in the same method. Most of those were relaxed by a learned potential and then loosely by DFT, which in a few left the potential's cell as it was.", "In our tests the cohesive energies of 22 transition metals missed by 0.4 eV per atom on average, and a compound carries its elements' errors in proportion.", "In our tests the cohesive energies of Th to Cm missed by up to 1 eV per atom.", "A label such as S1 counts that element's sites, in the structure's order.", "Our list of phases has no other structure of this formula, so none was compared.", "A partly filled 5f shell has several states in r²SCAN, and a calculation can end in one that is up to 0.1 eV per atom above the lowest, with another gap and another ranking of the magnetic orders.", "The moments on neptunium are the spins alone, without the orbital moment, which opposes the spin and is usually as large or larger. The real moments on neptunium, and their order, may be quite different, or they may vanish.", "Neptunium has no stable isotope, so this crystal is radioactive.", "With spin–orbit coupling a gap in r²SCAN is usually too narrow, so it needn't be nearer the real one than the gap without.", "r²SCAN can choose the wrong magnetic order, or give one to a crystal that really has none."], "structure": {"cell": {"a": 6.654, "b": 7.231, "c": 11.637, "beta": 123.21}, "sites": [["La", "4e", 0.2136, 0.0921, 0.7475], ["Cr", "2a", 0, 0, 0], ["Np", "2d", 0.5, 0, 0.5], ["S", "4e", 0.105, 0.2025, 0.4386], ["S", "4e", 0.2435, 0.6778, 0.4419], ["S", "4e", 0.3546, 0.0363, 0.232]], "relaxed_in": "r²SCAN", "before_relaxation": {"source": "a calculated one from the Alexandria database", "space_group": "P2_1/c", "cell": {"a": 6.594, "b": 7.243, "c": 11.524, "beta": 123}, "sites": [["La", "4e", 0.2101, 0.0951, 0.7465], ["Cr", "2a", 0, 0, 0], ["Np", "2d", 0.5, 0, 0.5], ["S", "4e", 0.113, 0.1968, 0.4414], ["S", "4e", 0.2502, 0.6807, 0.4425], ["S", "4e", 0.3556, 0.0314, 0.2358]]}}, "values": {"formation_energy_eV_per_atom": -2.026, "energy_above_hull_meV_per_atom": 49, "cohesive_energy_eV_per_atom": 5.37, "band_gap_eV": 0.2, "gap_is_direct": true, "least_direct_gap_eV": 0.2, "density_g_per_cm3": 5.38, "volume_Å3_per_atom": 23.42, "magnetic_order": "ferromagnetic", "kind_of_order_is_decided_in_this_method": true, "net_moment_μB_per_formula_unit": 7.0, "formation_energy_with_spin_orbit_eV_per_atom": -2.011, "band_gap_with_spin_orbit_eV": 0.0, "dimensions_of_bonding": 3, "is_polar": false, "nearest_neighbours_Å": {"Cr–S": 2.44, "Np–S": 2.73, "La–S": 2.88}, "neighbours": {"La": "8 S at 2.88 to 3.49 Å [1 more S at 4.03 Å]", "Cr": "6 S (4 at 2.44 and 2 at 2.48 Å) [CrS₆ octahedron]", "Np": "6 S (2 at 2.73 and 4 at 2.74 Å) [NpS₆ octahedron]", "S1": "1 Cr at 2.48 Å, 1 Np at 2.74 Å and 3 La (1 at 2.95, 1 at 3.07 and 1 at 3.35 Å)", "S2": "1 Cr at 2.44 Å, 1 Np at 2.74 Å and 3 La (1 at 2.91, 1 at 3.09 and 1 at 3.49 Å)", "S3": "1 Cr at 2.44 Å, 1 Np at 2.73 Å and 2 La at 2.88 and 2.90 Å"}, "shortest_distances_of_other_pairs_Å": {"La–Cr": 3.81, "La–Np": 3.85}, "lowest_mixture_of_other_formulas": [{"formula": "LaCrS3", "space_group": "Pnma", "share_of_atoms": 0.5, "formation_energy_eV_per_atom": -1.802, "structure_is_from": "the Materials Project"}, {"formula": "La2S3", "space_group": "Pnma", "share_of_atoms": 0.25, "formation_energy_eV_per_atom": -2.517, "structure_is_from": "the Materials Project"}, {"formula": "Np2S3", "space_group": "Pnma", "share_of_atoms": 0.25, "formation_energy_eV_per_atom": -2.181, "structure_is_from": "the Materials Project"}], "energy_above_that_mixture_meV_per_atom": 49}, "notes_on_the_results": {"notes": ["Through its 8 S, La shares faces with 1 Cr and 1 Np, edges with 4 La, 2 Cr and 2 Np, and corners with 6 La, 1 Cr and 1 Np. Through its 6 S, Cr shares faces with 2 La, edges with 4 La, and corners with 2 La and 6 Np. Through its 6 S, Np shares faces with 2 La, edges with 4 La, and corners with 2 La and 6 Cr.", "The formation energy is relative to double hcp La, antiferromagnetic bcc Cr, α-Np and orthorhombic S₈.", "The band gap is direct, at Γ. Both edges of the gap belong to the majority spin. r²SCAN puts the filled 5f levels of neptunium too high and the empty ones too low, so the real gap may be much wider than r²SCAN's.", "With spin–orbit coupling any gap is at most 0.03 eV."]}, "run_times": {"relaxation_and_ground_state": ["The learned potential PET-OMat, first guess at the structure, which DFT may not use (20 atoms): 11 s on 4 vCPUs (AMD EPYC).", "r²SCAN single point (20 atoms, 24 k-points, spin-polarised): 3.1 min on 4 vCPUs (Intel Xeon).", "r²SCAN single point, 26 runs (spin-polarised): from 51 s (20 atoms, 48 k-points, light settings) to 14 min (40 atoms, 24 k-points, light settings) on 16 vCPUs (Intel Xeon), summing to 82 min.", "r²SCAN relaxation, 2 runs (20 atoms, spin-polarised): 5.6 min (48 k-points, 5 steps) and 11 min (96 k-points, 7 steps) on 16 vCPUs (Intel Xeon).", "r²SCAN single point with band energies, 5 runs (20 atoms, spin-polarised): from 60 s (24 k-points, bands at 15 k-points) to 3.5 min (100 k-points, bands at 113 k-points) on 16 vCPUs (Intel Xeon), summing to 12 min.", "r²SCAN+SOC single point with band energies (20 atoms, 24 k-points, bands at 15 k-points): 11 min on 16 vCPUs (Intel Xeon).", "Together these used 33 vCPU-hours."]}}